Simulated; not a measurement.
{"formula": "BaSb", "space_group": "P-6m2", "property": "spin–orbit splittings at the band edges", "method": {"name": "r²SCAN with spin–orbit coupling", "program": "dft", "known_error": "In our tests on 11 semiconductors with no atom heavier than tellurium, r²SCAN's split-off energies were typically 5% under the measured ones (in Carrier and Wei, arXiv:cond-mat/0403409), while its gaps are usually too narrow, and its spin splittings have had only one test against measurement (Sakano et al., arXiv:1205.3005)."}, "notes": ["The bands, and so the gap, were made self-consistent with spin–orbit coupling, with no atom moved.", "The remaining notes are on the crystal's structure and ground state.", "With spin–orbit coupling a gap in r²SCAN+rVV10 is usually too narrow, so it needn't be nearer the real one than the gap without."], "caution": "The crystal's structure or ground state is in some doubt; see the notes after the results.", "values": {"r²SCAN_gap_without_the_coupling_eV": 0.36, "r²SCAN_gap_with_the_coupling_eV": 0.21, "valence_top_at": "Γ", "conduction_bottom_at": "A", "valence_spin_splitting_meV": 0, "valence_spin_splitting_coefficient_α_eV_Å": "under 0.05", "conduction_spin_splitting_meV": 0, "conduction_spin_splitting_coefficient_α_eV_Å": "under 0.05"}, "structure": {"cell": {"a": 5.434, "c": 6.685}, "sites": [["Ba", "1a", 0, 0, 0], ["Ba", "1d", "1/3", "2/3", 0.5], ["Sb", "2i", "2/3", "1/3", 0.2238]], "relaxed_in": "r²SCAN+rVV10", "starting_structure": "a calculated one from the Alexandria database"}, "ground_state": {"method": "r²SCAN+rVV10", "program": "dft", "energy_above_hull_meV_per_atom": 24, "magnetic_order": "none"}, "notes_on_the_results": {"notes": ["Without the coupling, neither edge is a threefold level that lies clear of the other bands, so no split-off energy is given.", "Spins at the valence edge: the band's two branches lie within 1 meV of each other. Near Γ they have no splitting that is linear in k, or one with a coefficient under 0.05 eV Å. The fit gives about 0.013, which is too small to be resolved here.", "Spins at the conduction edge: the band's two branches lie within 1 meV of each other. Near A they have no splitting that is linear in k, or one with a coefficient under 0.05 eV Å.", "The remaining notes are on the crystal's structure and ground state.", "Another structure of this formula, one from OQMD in space group P-62m, lies 22 meV per atom below the crystal.", "In r²SCAN+rVV10, a gap as narrow as this crystal's is often half the real one, or less."]}, "run_times": {"this_property": ["r²SCAN single point, 2 runs (4 atoms): 8 s (100 k-points) and 10 s (294 k-points) on 4 vCPUs (AMD EPYC).", "r²SCAN single point with band energies, 2 runs (4 atoms, 180 k-points): 10 s (bands at 15 k-points) and 12 s (bands at 78 k-points) on 4 vCPUs (AMD EPYC).", "r²SCAN+SOC single point with band energies (4 atoms, 100 k-points, with a search for the band edges over many further k-points): 11 s on 16 vCPUs (AMD EPYC).", "Together these used 5.6 vCPU-minutes."]}}